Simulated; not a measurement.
{"formula": "RbK2CdH5", "space_group": "I4/mcm", "property": "orbital make-up of the electronic states", "method": {"name": "r²SCAN, with Löwdin's projections of the states", "program": "our DFT code", "known_error": "In our tests on 61 crystals, our DFT code and VASP agreed within 0.05 eV on a centre and 1 point on a share nine times in ten, but another choice of orbitals often changes a share by 10 to 60% of itself, and typically moves a centre by 0.1 eV, or by 0.3 for an early metal's d and 0.7 for a metal's p."}, "notes": ["Our DFT code projects the states on free atoms' orbitals, made orthogonal by Löwdin's method, and our own script averages over energy, so counts and shares are approximate.", "A shell's centre is the mean energy of the middle 80% of its filled states, over all its element's atoms, and its marks are the means around their 10% and 90% points. Its count includes its share of the bonds, so a formally empty shell has one too.", "In our tests against measurement (in arXiv:1505.05245 and arXiv:2007.11150), r²SCAN put the d states of Zn and Cd 1.6 to 3.2 eV too high.", "The shares of the highest filled and the lowest empty state are means over any states that are degenerate with them. Those within 0.3 eV can differ, since a flatter band nearby can outweigh that state.", "These states are calculated without spin–orbit coupling, which would split Rb 4p.", "The remaining notes are on the crystal's structure and ground state.", "The gap in r²SCAN is typically 20 to 30% too narrow, by our tests."], "caution": "Some of these results are doubtful; see the notes after them.", "values": {"filled_shells": {"Rb 4p": {"electrons_per_atom": 6.0, "centre_eV": -10.48, "lower_mark_eV": -10.5, "upper_mark_eV": -10.4}, "K 3p": {"electrons_per_atom": 6.0, "centre_eV": -13.33, "lower_mark_eV": -13.4, "upper_mark_eV": -13.2}, "Cd 4d": {"electrons_per_atom": 10.0, "centre_eV": -7.49, "lower_mark_eV": -7.7, "upper_mark_eV": -7.0}, "H 1s": {"electrons_per_atom": 1.6, "centre_eV": -1.49, "lower_mark_eV": -5.0, "upper_mark_eV": -0.3}}, "shares_within_0.3_eV_of_the_valence_band_top_percent": {"H 1s": 86, "the rest": 13}, "shares_within_0.3_eV_of_the_conduction_band_bottom_percent": {"H 1s": 5, "the rest": 95}, "shares_of_the_highest_filled_state_percent": {"H 1s": 95, "the rest": 5}, "shares_of_the_lowest_empty_state_percent": {"H 1s": 3, "the rest": 97}}, "structure": {"cell": {"a": 7.685, "c": 11.845}, "sites": [["Rb", "4a", 0, 0, 0.25], ["K", "8h", 0.1803, 0.6803, 0], ["Cd", "4b", 0, 0.5, 0.25], ["H", "4c", 0, 0, 0], ["H", "16l", 0.1323, 0.6323, 0.3452]], "relaxed_in": "r²SCAN", "starting_structure": "a calculated one from the Alexandria database"}, "ground_state": {"method": "r²SCAN", "program": "our DFT code", "energy_above_hull_meV_per_atom": 0, "magnetic_order": "none"}, "notes_on_the_results": {"notes": ["Energies are from the valence-band top, and states are counted down to −12 eV, or −17 for Rb 4p, K 3p and Cd 4d. A shell may have gaps between its marks, so its centre is a mean and needn't be a level. Weight in a distant band can pull a mark far out, and the centre too.", "The highest energy at which Rb 4p holds most of the states is −10.41 eV, and the next band begins 2.70 eV above that. The highest energy at which K 3p holds most of the states is −13.16 eV, and the next band begins 2.60 eV above that.", "The rest of the states lies in shells that aren't named, such as most elements' outer s, or in no orbital, as between the atoms. At the conduction-band bottom it is so large that the named shells are a poor description. Most metals' empty p shells aren't projected on, so their neighbours' counts and shares take in part of that weight."]}, "run_times": {"this_property": ["Our DFT code, r²SCAN single point with density of states (18 atoms, 5×5×5 k-mesh, 10×10×10 k-mesh for the density of states): 10 s on 16 vCPUs (AMD EPYC)."]}}